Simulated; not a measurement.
{"formula": "In2Pa2Se5", "space_group": "Cmce", "property": "magnetic ground state among collinear orders", "method": {"name": "r²SCAN+rVV10", "program": "dft", "known_error": "On compounds of Ce, Yb and the actinides in our tests, it told rightly whether a magnet has a net moment or is an antiferromagnet in 29 of 41, and gave moments to 30 of 43 that have no magnetic order. Its competing phases and elements may have used any of our builds. Put on one zero, their energies agreed within 0.13 meV per atom in nine of ten, but about one magnetic run in fifty ended in another state."}, "notes": ["The moments are spins alone, and a site's is that within a sphere whose radius is about 0.4 of its atom's shortest bond.", "A label such as Se1 counts that element's sites, in the structure's order.", "The values with spin–orbit coupling rest on a further run, with no atom moved and the spins started along c. All the others leave it out.", "Few compounds of Pa have been made, so a missing competing phase is likelier than usual.", "A partly filled 5f shell has several states in r²SCAN, and a calculation can end in one that is up to 0.1 eV per atom above the lowest, with another gap and another ranking of the magnetic orders.", "The moments on protactinium are the spins alone, without the orbital moment, which opposes the spin and is usually as large or larger. The real moments on protactinium, and their order, may be quite different, or they may vanish.", "r²SCAN puts the filled 5f levels of protactinium too high and the empty ones too low, so the real gap may be much wider than r²SCAN's.", "The ground state's band edges weren't searched for again with spin–orbit coupling, so its gap with that may be too wide. The ground state's two gaps alone don't show whether spin–orbit coupling has inverted the bands.", "With spin–orbit coupling a gap in r²SCAN+rVV10 is usually too narrow, unless the bands are inverted, so it needn't be nearer the real one than the gap without."], "caution": "Some of these results are doubtful; see the notes after them.", "structure": {"cell": {"a": 15.834, "b": 7.898, "c": 7.883}, "sites": [["In", "8d", 0.2006, 0, 0], ["Pa", "8f", 0, 0.1588, 0.3502], ["Se", "4a", 0, 0, 0], ["Se", "16g", 0.1171, 0.1496, 0.6498]], "relaxed_in": "r²SCAN+rVV10", "starting_structure": "a calculated one from the Alexandria database"}, "values": {"magnetic_order": "antiferromagnetic", "kind_of_order_is_decided_in_this_method": false, "net_moment_μB_per_formula_unit": 0.0, "site_moments_μB": {"Pa": [0.88, -0.88], "Se1": [0.04, -0.04], "Se2": [0.04, -0.04]}, "with_spin_orbit": {"sizes_of_spin_moments_μB": {"Pa": 0.77}}, "without_it_on_the_same_k_points": {"sizes_of_spin_moments_μB": {"Pa": 0.88}}}, "ground_state": {"method": "r²SCAN+rVV10", "program": "dft", "energy_above_hull_meV_per_atom": 69}, "notes_on_the_results": {"notes": ["By their coarse meshes of k-points, the list's energies can be several meV off.", "The magnetic order is undecided, since the lowest states are too close to rank with confidence. One of them has a net moment of 2.0 μB per formula unit, and the values are for another. Spins are parallel out to 7.90 Å, and opposed in all of the Pa–Pa pairs at 8.07 Å and in all at 8.39 Å. The spins form alternating (100) layers, 7.9 Å apart. The pairs that Se bridges at over 140° are Pa–Se–Pa at 5.88 Å (180°) and 6.06 Å (180°), all parallel.", "This is the lowest state found from 12 collinear starts. The list's distances and energies, per Pa, are from rougher runs with fewer k-points, on the structure relaxed from parallel spins. With the two compared states relaxed and with the full k-points, this state lies 0.3 meV per Pa below parallel spins. The list leaves out further states, from +13.1 up."]}}